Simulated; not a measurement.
{"formula": "CaNi4Ga4", "space_group": "P4_2/nmc", "property": "relaxed structure and formation energy", "method": {"name": "r²SCAN", "program": "dft", "known_error": "On alloys and other crystals with few anions or none in our tests, it missed measured formation enthalpies by 0.05 eV per atom and volumes by 1.5% on average. Its competing phases and elements may have used any of our builds. Put on one zero, their energies agreed within 0.13 meV per atom in nine of ten, but about one magnetic run in fifty ended in another state."}, "notes": ["A learned potential took the relaxation's first steps, and DFT finished it. No distortion of lower symmetry was looked for, except any that an order of spins or orbitals brings, so the crystal may be unstable against one.", "The hull is built from a list of measured and predicted phases of these elements, in the same method. Most of those were relaxed by a learned potential and then loosely by DFT, which in a few left the potential's cell as it was.", "In our tests the cohesive energies of 22 transition metals missed by 0.4 eV per atom on average, and a compound carries its elements' errors in proportion.", "The states at the Fermi level are averaged over about 0.1 eV.", "The formation energy is relative to fcc Ca, ferromagnetic fcc Ni and α-Ga.", "Our list of phases has no other structure of this formula, so none was compared."], "structure": {"origin_choice": 2, "cell": {"a": 5.602, "c": 8.396}, "sites": [["Ca", "2a", 0.75, 0.25, 0.75], ["Ni", "8g", 0.25, 0.0273, 0.6568], ["Ga", "8g", 0.25, 0.0304, 0.9447]], "relaxed_in": "r²SCAN", "before_relaxation": {"source": "a calculated one from the Alexandria database", "space_group": "P4_2/nmc", "origin_choice": 2, "cell": {"a": 5.659, "c": 8.521}, "sites": [["Ca", "2a", 0.75, 0.25, 0.75], ["Ni", "8g", 0.25, 0.0287, 0.6584], ["Ga", "8g", 0.25, 0.0293, 0.9456]]}}, "values": {"formation_energy_eV_per_atom": -0.376, "energy_above_hull_meV_per_atom": 84, "cohesive_energy_eV_per_atom": 3.94, "band_gap_eV": 0.0, "states_at_fermi_level_per_eV_per_atom": 0.61, "unenhanced_sommerfeld_coefficient_mJ_per_K2_per_mol_of_atoms": 1.43, "density_g_per_cm3": 6.98, "volume_Å3_per_atom": 14.64, "magnetic_order": "none", "dimensions_of_bonding": 3, "is_polar": false, "nearest_neighbours_Å": {"Ni–Ga": 2.37, "Ca–Ga": 3.01}, "neighbours": {"Ca": "12 Ga (4 at 3.01 and 8 at 3.47 Å) and 8 Ni at 3.16 Å", "Ni": "5 Ga (2 at 2.37, 1 at 2.42 and 2 at 2.50 Å), 3 Ni (1 at 2.50 and 2 at 2.70 Å) and 2 Ca at 3.16 Å [1 more Ni at 3.11 Å]", "Ga": "5 Ni (2 at 2.37, 1 at 2.42 and 2 at 2.50 Å), 4 Ga (1 at 2.46, 2 at 2.97 and 1 at 3.14 Å) and 3 Ca (1 at 3.01 and 2 at 3.47 Å) [1 more Ni at 3.46 Å]"}, "lowest_mixture_of_other_formulas": [{"formula": "CaNi2Ga3", "space_group": "Cmcm", "share_of_atoms": 0.515, "formation_energy_eV_per_atom": -0.514, "structure_is_from": "the Materials Project"}, {"formula": "Ni13Ga9", "space_group": "C2/m", "share_of_atoms": 0.333, "formation_energy_eV_per_atom": -0.376, "structure_is_from": "the Materials Project"}, {"formula": "CaNi3Ga2", "space_group": "P6/mmm", "share_of_atoms": 0.151, "formation_energy_eV_per_atom": -0.461, "structure_is_from": "OQMD"}], "energy_above_that_mixture_meV_per_atom": 84}, "notes_on_the_results": {"notes": ["No lower state came from starting with parallel or opposed spins."]}, "run_times": {"relaxation_and_ground_state": ["The learned potential PET-OMat, first guess at the structure, which DFT may not use (18 atoms): 8 s on 4 vCPUs (AMD EPYC).", "r²SCAN single point, 7 runs (18 atoms): from 34 s (36 k-points, spin-polarised) to 2.1 min (150 k-points, spin-polarised, light settings) on 4 vCPUs (Intel Xeon), summing to 8.6 min.", "r²SCAN single point, 4 runs (18 atoms): from 6 s (384 k-points) to 43 s (150 k-points, spin-polarised, light settings) on 16 vCPUs, summing to 1.7 min.", "r²SCAN relaxation (18 atoms, 150 k-points, 5 steps): 9 s on 16 vCPUs (Intel Xeon).", "r²SCAN single point with band energies (18 atoms, 245 k-points, bands at 108 k-points): 26 s on 16 vCPUs (Intel Xeon).", "Together these used 71 vCPU-minutes."]}}